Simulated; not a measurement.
{"formula": "C6H8MnO4S2", "space_group": "P2_12_12", "property": "phonon spectrum", "method": {"name": "harmonic phonons by finite displacements in r²SCAN+rVV10", "program": "The DFT code for the forces and phonopy 4.13 for the interpolation, with our own scripts for the force constants and sums", "known_error": "In our tests of r²SCAN on magnetic insulators, mostly with a U, the highest optical frequency at Γ, without any longitudinal shift, was typically 1% from the measured one and at worst 35% (17 crystals), and the entropy, which lacks the spins' part, up to 22% too low (4)."}, "notes": ["The force constants are from frozen waves at 8 distinct wavevectors, on a superlattice that is at least 11 Å across.", "The LO–TO splitting is from Born charges and ε∞ found by perturbation theory with PBEsol+U, on the crystal as relaxed in PBEsol+U, with a U of 3.9 eV on Mn, so the longitudinal modes and the highest frequency are less sure than the rest.", "The optical frequencies at Γ are without the shift of the longitudinal modes.", "The sums over the modes are given whether or not the crystal survives to each temperature, and leave out anharmonicity, thermal expansion and the spins' part.", "An instability between the calculated wavevectors could be missed, as could a weak one to a uniform strain.", "The Debye temperature is that of a Debye spectrum with the same mean frequency, and can lie far from the usual one, which rests on the sound waves.", "The dispersion's lines are in the reciprocal axes of the conventional cell, and run from Γ up to the wave that doubles the primitive cell. A point with * is interpolated, which is least sure for the lowest branches, and can make a real mode imaginary. At ζ = 0 the longitudinal modes have their shift for that direction. Only the lowest and the highest modes are listed, and … stands for the rest.", "Wavevectors q are in the reciprocal axes of the conventional cell.", "The remaining notes are on the crystal's structure and ground state.", "Without a U, the gap in r²SCAN+rVV10 of a compound with moments on an open d shell can be several times too narrow.", "r²SCAN+rVV10 can choose the wrong magnetic order, or give one to a crystal that really has none."], "caution": "Some of these results are doubtful; see the notes after them.", "structure": {"cell": {"a": 5.537, "b": 9.276, "c": 8.091}, "sites": [["Mn", "2a", 0, 0, 0.0146], ["H", "4c", 0.0141, 0.2916, 0.4046], ["H", "4c", 0.162, 0.6214, 0.2539], ["H", "4c", 0.1774, 0.9315, 0.5487], ["H", "4c", 0.2422, 0.0815, 0.4236], ["C", "4c", 0.0528, 0.7171, 0.2777], ["C", "4c", 0.1338, 0.9832, 0.431], ["C", "4c", 0.16, 0.2887, 0.1579], ["O", "4c", 0.2061, 0.1866, 0.0619], ["O", "4c", 0.2205, 0.9046, 0.834], ["S", "4c", 0.2464, 0.8731, 0.2623]], "relaxed_in": "r²SCAN+rVV10", "starting_structure": "a measured one from the Crystallography Open Database"}, "values": {"has_imaginary_modes": false, "highest_frequency_cm-1": 3096, "optical_frequencies_at_gamma_cm-1": [73, 73, 82, 85, 89, 93, 107, 116, 122, 126, 128, 141, 142, 149, 156, 157, 157, 167, 167, 176, 182, 194, 199, 220, 221, 221, 235, 239, 247, 247, 252, 306, 310, 312, 313, 313, 328, 344, 347, 451, 456, 485, 487, 487, 496, 562, 562, 566, 566, 644, 646, 674, 676, 679, 682, 684, 691, 784, 786, 786, 792, 835, 843, 874, 875, 901, 909, 930, 930, 932, 934, 941, 942, 1047, 1049, 1144, 1148, 1192, 1194, 1195, 1207, 1230, 1232, 1249, 1256, 1257, 1264, 1307, 1308, 1315, 1320, 1393, 1395, 1400, 1401, 1405, 1412, 1413, 1416, 1450, 1450, 1452, 1460, 1582, 1590, 1591, 1651, 3021, 3023, 3023, 3025, 3028, 3030, 3032, 3032, 3076, 3077, 3085, 3086, 3090, 3090, 3091, 3093], "highest_longitudinal_frequency_at_gamma_cm-1": 3096, "frequencies_at_zone_boundary_cm-1": {"q = (0, 0, 1/2)": [37, 40, 59, 68, 78, 83, 83, 90, 103, 104, 105, 122, 122, 130, 135, 141, 144, 154, 156, 162, 166, 167, 176, 186, 196, 201, 218, 220, 220, 239, 239, 247, 248, 266, 303, 309, 311, 315, 323, 323, 345, 347, 452, 454, 485, 486, 488, 499, 559, 565, 567, 567, 645, 645, 672, 678, 680, 684, 685, 691, 784, 786, 789, 789, 836, 843, 873, 876, 901, 910, 928, 931, 932, 933, 941, 945, 1047, 1049, 1144, 1149, 1192, 1194, 1196, 1207, 1230, 1232, 1250, 1257, 1257, 1262, 1307, 1308, 1314, 1321, 1394, 1399, 1400, 1402, 1407, 1412, 1414, 1418, 1450, 1450, 1452, 1460, 1583, 1590, 1594, 1650, 3021, 3023, 3023, 3025, 3028, 3030, 3032, 3032, 3077, 3077, 3085, 3086, 3090, 3090, 3092, 3092], "q = (1/2, 1/2, 0)": [43, 43, 62, 62, 71, 71, 78, 78, 95, 95, 115, 115, 127, 127, 141, 141, 149, 149, 157, 157, 167, 167, 181, 181, 199, 199, 224, 224, 226, 226, 247, 247, 250, 250, 309, 309, 312, 312, 321, 321, 347, 347, 455, 455, 488, 488, 490, 490, 559, 559, 565, 565, 645, 645, 675, 675, 684, 684, 686, 686, 787, 787, 789, 789, 840, 840, 873, 873, 908, 908, 930, 930, 932, 932, 943, 943, 1046, 1046, 1148, 1148, 1191, 1191, 1204, 1204, 1235, 1235, 1247, 1247, 1254, 1254, 1306, 1306, 1318, 1318, 1397, 1397, 1398, 1398, 1410, 1410, 1422, 1422, 1449, 1449, 1458, 1458, 1598, 1598, 1617, 1617, 3022, 3022, 3024, 3024, 3030, 3030, 3031, 3031, 3076, 3076, 3086, 3086, 3090, 3090, 3093, 3093], "q = (1/2, 1/2, 1/2)": [49, 49, 68, 68, 76, 76, 88, 88, 91, 91, 113, 113, 130, 130, 134, 134, 152, 152, 152, 152, 168, 168, 179, 179, 199, 199, 221, 221, 230, 230, 247, 247, 251, 251, 309, 309, 311, 311, 321, 321, 347, 347, 455, 455, 488, 488, 491, 491, 560, 560, 565, 565, 645, 645, 675, 675, 683, 683, 686, 686, 786, 786, 789, 789, 839, 839, 874, 874, 907, 907, 930, 930, 932, 932, 943, 943, 1046, 1046, 1148, 1148, 1191, 1191, 1204, 1204, 1236, 1236, 1247, 1247, 1254, 1254, 1306, 1306, 1318, 1318, 1397, 1397, 1399, 1399, 1410, 1410, 1420, 1420, 1449, 1449, 1458, 1458, 1599, 1599, 1616, 1616, 3022, 3022, 3024, 3024, 3030, 3030, 3031, 3031, 3076, 3076, 3086, 3086, 3090, 3090, 3092, 3092], "q = (0, 1/2, 0)": [49, 49, 50, 50, 74, 74, 89, 89, 105, 105, 116, 116, 121, 121, 142, 142, 150, 150, 155, 155, 169, 169, 176, 176, 205, 205, 217, 217, 230, 230, 243, 243, 253, 253, 310, 310, 312, 312, 328, 328, 347, 347, 454, 454, 482, 482, 496, 496, 560, 560, 568, 568, 645, 645, 675, 675, 681, 681, 687, 687, 785, 785, 790, 790, 839, 839, 875, 875, 906, 906, 929, 929, 933, 933, 942, 942, 1048, 1048, 1146, 1146, 1195, 1195, 1199, 1199, 1233, 1233, 1254, 1254, 1260, 1260, 1307, 1307, 1318, 1318, 1397, 1397, 1397, 1397, 1407, 1407, 1419, 1419, 1449, 1449, 1457, 1457, 1591, 1591, 1641, 1641, 3022, 3022, 3024, 3024, 3030, 3030, 3031, 3031, 3077, 3077, 3085, 3085, 3090, 3090, 3093, 3093], "q = (0, 1/2, 1/2)": [56, 56, 58, 58, 75, 75, 86, 86, 108, 108, 116, 116, 121, 121, 141, 141, 148, 148, 156, 156, 168, 168, 178, 178, 201, 201, 217, 217, 231, 231, 239, 239, 258, 258, 308, 308, 312, 312, 325, 325, 346, 346, 455, 455, 482, 482, 496, 496, 560, 560, 569, 569, 645, 645, 675, 675, 684, 684, 686, 686, 786, 786, 789, 789, 839, 839, 875, 875, 906, 906, 929, 929, 932, 932, 943, 943, 1048, 1048, 1146, 1146, 1196, 1196, 1198, 1198, 1233, 1233, 1254, 1254, 1258, 1258, 1307, 1307, 1319, 1319, 1396, 1396, 1398, 1398, 1407, 1407, 1420, 1420, 1450, 1450, 1457, 1457, 1594, 1594, 1628, 1628, 3022, 3022, 3024, 3024, 3030, 3030, 3031, 3031, 3077, 3077, 3085, 3085, 3090, 3090, 3092, 3092], "q = (1/2, 0, 1/2)": [57, 57, 59, 59, 70, 70, 86, 86, 97, 97, 124, 124, 129, 129, 137, 137, 143, 143, 155, 155, 162, 162, 183, 183, 196, 196, 224, 224, 233, 233, 239, 239, 255, 255, 303, 303, 317, 317, 321, 321, 346, 346, 457, 457, 484, 484, 493, 493, 559, 559, 566, 566, 645, 645, 675, 675, 681, 681, 688, 688, 786, 786, 789, 789, 839, 839, 875, 875, 906, 906, 929, 929, 934, 934, 943, 943, 1046, 1046, 1148, 1148, 1195, 1195, 1199, 1199, 1237, 1237, 1248, 1248, 1254, 1254, 1307, 1307, 1318, 1318, 1394, 1394, 1403, 1403, 1410, 1410, 1420, 1420, 1448, 1448, 1458, 1458, 1590, 1590, 1620, 1620, 3022, 3022, 3024, 3024, 3029, 3029, 3032, 3032, 3076, 3076, 3086, 3086, 3090, 3090, 3092, 3092], "q = (1/2, 0, 0)": [58, 58, 67, 67, 68, 68, 73, 73, 88, 88, 126, 126, 127, 127, 139, 139, 146, 146, 155, 155, 164, 164, 184, 184, 194, 194, 226, 226, 231, 231, 239, 239, 253, 253, 307, 307, 313, 313, 322, 322, 346, 346, 457, 457, 484, 484, 493, 493, 559, 559, 565, 565, 645, 645, 675, 675, 680, 680, 688, 688, 786, 786, 790, 790, 839, 839, 875, 875, 906, 906, 929, 929, 933, 933, 943, 943, 1047, 1047, 1148, 1148, 1194, 1194, 1199, 1199, 1237, 1237, 1247, 1247, 1255, 1255, 1307, 1307, 1318, 1318, 1395, 1395, 1403, 1403, 1411, 1411, 1420, 1420, 1448, 1448, 1458, 1458, 1588, 1588, 1621, 1621, 3022, 3022, 3024, 3024, 3029, 3029, 3032, 3032, 3076, 3076, 3086, 3086, 3090, 3090, 3092, 3092]}, "dispersion_cm-1": {"(ζ, 0, 0)": {"ζ = 0": [0, 0, 0, 73, 75, 82, 85, 89, 93, 108, 116, 122, 128, 132, 141, 142, 150, "…", 3086, 3090, 3090, 3091, 3094], "ζ = 1/4*": [36, 40, 44, 70, 72, 76, 76, 82, 95, 101, 113, 125, 131, 131, 137, "…", 3086, 3090, 3090, 3092, 3093], "ζ = 1/2": [58, 58, 67, 67, 68, 68, 73, 73, 88, 88, 126, 126, 127, 127, 139, 139, 146, 146, 155, 155, 164, 164, 184, 184, 194, 194, 226, 226, 231, 231, "…", 3032, 3032, 3076, 3076, 3086, 3086, 3090, 3090, 3093, 3093]}, "(0, ζ, 0)": {"ζ = 0": [0, 0, 0, 73, 73, 85, 85, 89, 93, 107, 116, 122, 126, 128, 141, 142, 149, "…", 3086, 3090, 3090, 3093, 3096], "ζ = 1/4*": [22, 26, 51, 71, 73, 73, 77, 94, 100, 106, 114, 121, 123, 131, 134, "…", 3086, 3090, 3090, 3092, 3094], "ζ = 1/2": [49, 49, 50, 50, 74, 74, 89, 89, 105, 105, 117, 117, 121, 121, 142, 142, 150, 150, 155, 155, 169, 169, 176, 176, 205, 205, 217, 217, 230, 230, "…", 3031, 3031, 3077, 3077, 3085, 3085, 3090, 3090, 3093, 3093]}, "(0, 0, ζ)": {"ζ = 0": [0, 0, 0, 73, 73, 82, 85, 89, 93, 107, 116, 122, 126, 128, 141, 142, 149, "…", 3086, 3090, 3090, 3091, 3093], "ζ = 1/4*": [24, 26, 44, 66, 81, 83, 84, 86, 98, 102, 114, 118, 124, 133, 137, "…", 3086, 3090, 3090, 3092, 3092], "ζ = 1/2": [37, 40, 59, 68, 78, 83, 83, 90, 103, 104, 105, 122, 122, 130, 135, "…", 3086, 3090, 3090, 3092, 3092]}}, "density_of_states": {"bin_width_cm-1": 200, "percent_of_modes": [20, 13, 8, 10, 10, 5, 11, 9, 1, 0, 0, 0, 0, 0, 0, 13]}, "mean_frequency_cm-1": 1004, "mean_frequency_by_element_cm-1": {"Mn": 184, "H": 1666, "C": 830, "O": 493, "S": 306}, "debye_temperature_of_the_mean_frequency_K": 1925, "widest_gap_cm-1": 1364, "branch_groups": [{"branches": 24, "range_cm-1": [0, 186], "kinetic_energy_percent": {"O": 37, "C": 24, "S": 23, "Mn": 12}}, {"branches": 2, "range_cm-1": [194, 206], "kinetic_energy_percent": {"O": 41, "S": 34, "C": 15}}, {"branches": 8, "range_cm-1": [217, 266], "kinetic_energy_percent": {"Mn": 30, "C": 25, "O": 18, "S": 15, "H": 12}}, {"branches": 6, "range_cm-1": [303, 331], "kinetic_energy_percent": {"O": 38, "C": 24, "H": 18, "S": 12}}, {"branches": 2, "range_cm-1": [344, 348], "kinetic_energy_percent": {"H": 34, "S": 29, "C": 22, "O": 13}}, {"branches": 2, "range_cm-1": [451, 457], "kinetic_energy_percent": {"C": 45, "H": 23, "S": 18, "O": 14}}, {"branches": 4, "range_cm-1": [482, 499], "kinetic_energy_percent": {"O": 52, "S": 22, "C": 17}}, {"branches": 4, "range_cm-1": [559, 569], "kinetic_energy_percent": {"C": 44, "H": 36, "O": 17}}, {"branches": 2, "range_cm-1": [644, 646], "kinetic_energy_percent": {"C": 56, "S": 30, "H": 12}}, {"branches": 6, "range_cm-1": [672, 691], "kinetic_energy_percent": {"C": 46, "O": 33, "H": 13}}, {"branches": 4, "range_cm-1": [784, 792], "kinetic_energy_percent": {"C": 61, "S": 14, "H": 12, "O": 12}}, {"branches": 2, "range_cm-1": [835, 844], "kinetic_energy_percent": {"H": 49, "C": 47}}, {"branches": 2, "range_cm-1": [873, 876], "kinetic_energy_percent": {"H": 50, "C": 46}}, {"branches": 2, "range_cm-1": [901, 911], "kinetic_energy_percent": {"C": 52, "H": 41}}, {"branches": 6, "range_cm-1": [928, 945], "kinetic_energy_percent": {"C": 46, "O": 31, "H": 21}}, {"branches": 2, "range_cm-1": [1046, 1049], "kinetic_energy_percent": {"C": 71, "H": 27}}, {"branches": 2, "range_cm-1": [1144, 1149], "kinetic_energy_percent": {"H": 92}}, {"branches": 4, "range_cm-1": [1191, 1208], "kinetic_energy_percent": {"H": 86, "C": 12}}, {"branches": 2, "range_cm-1": [1230, 1237], "kinetic_energy_percent": {"H": 88, "C": 11}}, {"branches": 4, "range_cm-1": [1247, 1264], "kinetic_energy_percent": {"H": 77, "C": 19}}, {"branches": 2, "range_cm-1": [1306, 1308], "kinetic_energy_percent": {"H": 80, "C": 20}}, {"branches": 2, "range_cm-1": [1314, 1321], "kinetic_energy_percent": {"H": 79, "C": 21}}, {"branches": 8, "range_cm-1": [1393, 1422], "kinetic_energy_percent": {"H": 48, "C": 32, "O": 20}}, {"branches": 4, "range_cm-1": [1448, 1460], "kinetic_energy_percent": {"H": 92}}, {"branches": 4, "range_cm-1": [1582, 1657], "kinetic_energy_percent": {"C": 71, "O": 27}}, {"branches": 8, "range_cm-1": [3021, 3032], "kinetic_energy_percent": {"H": 95}}, {"branches": 2, "range_cm-1": [3076, 3077], "kinetic_energy_percent": {"H": 91}}, {"branches": 6, "range_cm-1": [3085, 3096], "kinetic_energy_percent": {"H": 91}}], "zero_point_energy_meV_per_atom": 186.7, "vibrational_free_energy_meV_per_atom": {"50 K": 186, "100 K": 185, "200 K": 179, "298 K": 168, "600 K": 115, "1000 K": 4}, "vibrational_entropy_J_per_K_mol_atoms": {"50 K": 1.2, "100 K": 3.7, "200 K": 8.3, "298 K": 12.1, "600 K": 21.8, "1000 K": 31.2}, "isochoric_heat_capacity_J_per_K_mol_atoms": {"50 K": 2.3, "100 K": 5.0, "200 K": 8.4, "298 K": 11.0, "600 K": 16.6, "1000 K": 20.2}, "isochoric_specific_heat_at_298_K_J_per_g_K": 0.876, "mean_on_site_force_constant_N_per_m": {"Mn": 141, "H": 223, "C": 759, "O": 415, "S": 290}, "rms_displacement_along_one_axis_at_298_K_Å": {"Mn": 0.12, "H": 0.207, "C": 0.136, "O": 0.146, "S": 0.131}, "rms_displacement_along_one_axis_at_0_K_Å": {"Mn": 0.049, "H": 0.138, "C": 0.065, "O": 0.071, "S": 0.058}, "rms_displacement_by_axis_at_298_K_Å": {"Mn": {"a": 0.137, "b": 0.105, "c": 0.115}, "H": {"a": 0.225, "b": 0.197, "c": 0.198}, "C": {"a": 0.156, "b": 0.125, "c": 0.124}, "O": {"a": 0.166, "b": 0.126, "c": 0.144}, "S": {"a": 0.126, "b": 0.132, "c": 0.136}}}, "ground_state": {"method": "r²SCAN+rVV10", "program": "dft", "energy_above_hull_meV_per_atom": 157, "magnetic_order": "antiferromagnetic"}, "notes_on_the_results": {"notes": ["The zone's boundary is listed only where a wave doubles the cell. The softest mode there has 28% of its kinetic energy on C, 25% on O, 22% on Mn and 21% on S, and moves the atoms mostly along b.", "The displacements are rough, since they rest on long waves that slide layers, chains or molecules past one another.", "The forces are those of its calculated antiferromagnetic order at 0 K.", "The remaining notes are on the crystal's structure and ground state.", "Its volume ends 5% smaller than in the measured structure from which it began. The calculation leaves out thermal and zero-point expansion."]}, "run_times": {"this_property": ["r²SCAN+rVV10 single point, 289 runs (spin-polarised): from 14 s (42 atoms, 64 k-points) to 3.3 min (84 atoms, 32 k-points) on 16 vCPUs, summing to 6.4 h.", "PBEsol+U single point (42 atoms, 24 k-points, spin-polarised): 27 s on 4 vCPUs (AMD EPYC).", "PBEsol+U relaxation, 3 runs (42 atoms, spin-polarised): from 14 s (24 k-points, 2 steps) to 29 s (24 k-points, 11 steps) on 16 vCPUs (AMD EPYC), summing to 70 s.", "PBEsol+U single point with band energies, 3 runs (42 atoms, 90 k-points, spin-polarised): from 23 s (bands at 20 k-points) to 42 s (bands at 75 k-points) on 16 vCPUs (AMD EPYC), summing to 99 s.", "PBEsol+U DFPT permittivity and Born charges with their ground state (42 atoms, 24 k-points, further k-points of its own for the field's response, spin-polarised): 74 s on 16 vCPUs (Intel Xeon).", "phonopy, phonon spectrum and thermal properties from given force constants (42 atoms): 20 s on 4 vCPUs (Intel Xeon).", "phonopy, phonon density of states from given force constants (42 atoms): 4 s on 4 vCPUs (Intel Xeon).", "phonopy, phonon dispersion from given force constants (42 atoms): 2 s on 4 vCPUs (Intel Xeon).", "Together these used 104 vCPU-hours."]}}